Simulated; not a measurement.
{"material": "TiS on 3C-SiC(110)", "family": "contacts to silicon carbide", "design": {"semiconductor": "3C-SiC", "face": "(110)", "contact": "TiS"}, "name": "TiS on 3C-SiC(110)", "semiconductor": "3C-SiC", "semiconductor_face": "(110)", "contact": "TiS", "contact_structure": "relaxed from COD 9008918", "contact_space_group": "P6_3/mmc", "spin": "none, so any magnetic order is left out", "terminating_element": null, "segregated_element": null, "method": "Periodic cells of alternating semiconductor and contact, each with two interfaces and its own orientation of the contact, which takes the strain. The learned potential PET-MAD chose each cell's endings and arrangement. Our DFT code then relaxed all but the semiconductor's middle in r²SCAN (PAW, 480 eV). A barrier joins r²SCAN's Fermi level to the bulk's HSE06 band edges through the electrostatic potential in that middle, with spin–orbit coupling in the valence edge. It and the interface energy are means of the cell's two interfaces. The interface energy is against the bulk semiconductor and the strained contact, whose strain energy is the learned potential's, at the chemical potentials given, which are in the middle of any range that is left free, and against the pure element for any added atoms. That with no reservoir has each cell at the potentials that favour it least, of those that the two crystals allow. A relaxation has settled once its forces are under 0.12 eV/Å and the next step promises under 0.03 eV, or once they are under 0.35 eV/Å and two steps have gained under 0.03 eV.", "check_against_measurements": {"summary": "This method failed its comparison with measurements on such contacts. Against 8 published barriers of cleanly laid or reacted contacts on bare 6H-SiC, it was 0.39 eV off (root mean square), and 0.18 eV too high on average. Seven more, on oxygen-covered 3C-SiC, were 0.71 eV too low. Over all 15, the difference between two contacts was 0.51 eV off, which is worse than the 0.41 eV of predicting none, and had the right sign in only 12 of 23 pairs that differ by 0.2 eV or more. Most compounds, and interface energies, are unchecked. The calculated gaps are 0.11 to 0.14 eV under the measured ones in Hara's thesis (Kyoto University). So these values are this method's, and aren't known to be a real contact's.", "properties": {}}, "notes": ["with one cell, the barrier is that of the arrangement found, and another search could give a different one", "every interface is clean and at 0 K; the search lets the outer 3 to 4 Å of each crystal mix, which for a reactive metal can take up most or all of the contact, as that may be only 11 Å thick", "the search is short and can miss the lowest arrangement, and the barriers have no image lowering or band bending", "the k-mesh is shifted to leave out the zone's centre, so states at a band's very edge aren't sampled; a negative barrier means that the Fermi level lies in the band, and its size is rough", "VASP supplied the band edges' small steps from the k-mesh to the true extrema, and the spin–orbit shift"], "electron_barrier_eV": 0.53, "hole_barrier_eV": 1.69, "hse06_band_gap_eV": 2.22, "interface_energy_J_per_m2": 2.73, "interface_energy_with_no_reservoir_J_per_m2": 3.12, "values_are": "means over the cells", "cells_without_a_result": 0, "barrier_standard_error_eV": 0.27, "barrier_standard_error_is": "from the 0.27 eV by which such a contact's cells usually scatter", "chemical_potentials_against_the_elements_eV": {"Si": -0.36, "C": -0.36, "Ti": -1.59, "S": -1.59}, "cells": [{"contact_face": "(10-10)", "contact_strains_percent": [5.9, 0.7], "area_angstrom2": 67.0, "formula": "C65S25Si65Ti27", "electron_barrier_eV": 0.53, "hole_barrier_eV": 1.69, "interface_energy_J_per_m2": 2.73, "rough_electron_barriers_at_the_semiconductors_upper_and_lower_faces_from_the_field_in_its_middle_eV": [0.62, 0.44], "k_mesh": [4, 4, 1], "largest_force_eV_per_angstrom": 0.121, "relaxation_settled": true, "thickest_mixed_layer_angstrom": 0.0, "contact_atoms": 52, "contact_atoms_over_3.6_angstrom_from_the_semiconductors": 36, "structure_from_the_learned_potential": {"lattice_angstrom": [[-6.157, 4.354, 0.0], [-3.079, -8.707, 0.0], [2.849, -0.679, 33.238]], "species": ["Ti", "Ti", "Ti", "Ti", "Ti", "Ti", "S", "S", "S", "S", "S", "S", "Ti", "Ti", "Ti", "Ti", "C", "C", "C", "C", "Si", "C", "Si", "Si", "Si", "Si", "C", "C", "Si", "Si", "Si", "C", "Si", "C", "Si", "C", "Si", "C", "Si", "C", "Si", "C", "Si", "C", "Si", "C", "Si", "C", "Si", "C", "Si", "C", "Si", "C", "Si", "C", "Si", "C", "Si", "C", "Si", "C", "Si", "C", "Si", "C", "Si", "C", "Si", "C", "Si", "C", "Si", "C", "Si", "C", "Si", "C", "Si", "C", "Si", "C", "Si", "C", "Si", "C", "Si", "C", "Si", "C", "Si", "C", "Si", "C", "Si", "C", "Si", "C", "Si", "C", "Si", "C", "Si", "C", "Si", "C", "Si", "C", "Si", "C", "Si", "C", "Si", "C", "Si", "C", "Si", "Si", "C", "Si", "Si", "Si", "C", "C", "C", "C", "C", "C", "Si", "C", "C", "Si", "Si", "Si", "Si", "C", "Si", "Si", "Si", "Si", "Si", "C", "C", "C", "C", "C", "Ti", "S", "Ti", "Ti", "Ti", "Ti", "S", "S", "S", "S", "S", "S", "Ti", "Ti", "Ti", "Ti", "Ti", "Ti", "S", "S", "S", "S", "S", "S", "Ti", "Ti", "Ti", "Ti", "Ti", "Ti", "S", "S", "S", "S", "S", "S"], "cartesian_positions_angstrom": [[-2.888, -5.105, -13.12], [-5.912, 0.702, -13.096], [-5.917, -6.594, -13.03], [-4.533, -2.267, -13.008], [-7.437, -3.674, -12.951], [-1.25, -0.778, -12.909], [-2.093, -3.026, -12.009], [-5.203, -4.416, -11.983], [-5.173, 2.883, -11.96], [-8.282, -2.139, -11.239], [-5.238, -0.748, -11.199], [-2.015, 0.631, -10.992], [-3.076, -1.493, -10.41], [-6.137, -2.874, -10.322], [-8.968, -4.239, -10.297], [-7.644, -0.147, -9.9], [-6.136, -5.364, -8.578], [-2.995, -5.432, -8.518], [-6.142, 3.306, -8.485], [-6.295, -1.183, -8.484], [-1.504, -2.146, -8.45], [-3.087, -1.088, -8.433], [-4.645, -2.133, -8.406], [-4.583, -6.325, -8.426], [-7.775, -2.348, -8.355], [-4.58, 2.443, -8.249], [-4.631, 1.078, -7.001], [-4.617, -7.585, -6.992], [-6.181, -0.043, -6.986], [-3.071, 0.016, -6.977], [-3.062, -4.355, -6.96], [-1.528, -3.279, -6.935], [-6.137, -4.357, -6.937], [-4.607, -3.281, -6.918], [-3.101, -8.706, -6.918], [-7.706, -3.336, -6.816], [-4.609, -2.173, -5.382], [-6.158, -5.456, -5.4], [-4.628, 2.175, -5.379], [-6.149, -1.083, -5.403], [-1.547, -2.182, -5.385], [-3.074, -5.438, -5.402], [-4.614, -6.523, -5.387], [-3.074, -1.068, -5.406], [-7.692, -2.173, -5.36], [-6.176, 3.256, -5.39], [-3.079, 0.0, -3.848], [-4.618, -3.265, -3.848], [-6.157, -4.354, -3.848], [-4.618, 1.088, -3.848], [0.0, 0.0, -3.848], [-1.539, -3.265, -3.848], [-3.079, -4.354, -3.848], [-1.539, 1.088, -3.848], [-6.157, 0.0, -3.848], [-7.696, -3.265, -3.848], [-4.618, -6.531, -2.309], [-3.079, -1.088, -2.309], [-4.618, -2.177, -2.309], [-6.157, -5.442, -2.309], [-7.696, -2.177, -2.309], [-6.157, 3.265, -2.309], [-1.539, -2.177, -2.309], [-3.079, -5.442, -2.309], [-4.618, 2.177, -2.309], [-6.157, -1.088, -2.309], [-3.079, -4.354, -0.77], [-1.539, 1.088, -0.77], [-3.079, 0.0, -0.77], [-4.618, -3.265, -0.77], [-6.157, 0.0, -0.77], [-7.696, -3.265, -0.77], [0.0, 0.0, -0.77], [-1.539, -3.265, -0.77], [-6.157, -4.354, -0.77], [-4.618, 1.088, -0.77], [-1.539, -2.177, 0.77], [-3.079, -5.442, 0.77], [-4.618, -6.531, 0.77], [-3.079, -1.088, 0.77], [-4.618, 2.177, 0.77], [-6.157, -1.088, 0.77], [-7.696, -2.177, 0.77], [-6.157, 3.265, 0.77], [-4.618, -2.177, 0.77], [-6.157, -5.442, 0.77], [0.0, 0.0, 2.309], [-1.539, -3.265, 2.309], [-3.079, -4.354, 2.309], [-1.539, 1.088, 2.309], [-6.157, -4.354, 2.309], [-4.618, 1.088, 2.309], [-6.157, 0.0, 2.309], [-7.696, -3.265, 2.309], [-3.079, 0.0, 2.309], [-4.618, -3.265, 2.309], [-7.696, -2.177, 3.848], [-6.157, 3.265, 3.848], [-1.539, -2.177, 3.848], [-3.079, -5.442, 3.848], [-4.618, -2.177, 3.848], [-6.157, -5.442, 3.848], [-4.618, 2.177, 3.848], [-6.157, -1.088, 3.848], [-4.618, -6.531, 3.848], [-3.079, -1.088, 3.848], [-6.16, -0.001, 5.393], [-7.693, -3.271, 5.385], [0.001, 0.002, 5.392], [-1.541, -3.263, 5.385], [-3.078, -0.001, 5.397], [-4.616, -3.267, 5.379], [-6.154, -4.358, 5.39], [-4.62, 1.087, 5.388], [-3.079, -4.357, 5.384], [-1.543, 1.086, 5.401], [-4.617, -2.169, 6.908], [-4.621, 2.177, 6.922], [-3.081, -5.464, 6.911], [-7.7, -2.185, 6.923], [-1.529, -2.177, 6.924], [-4.621, -6.535, 6.948], [-6.158, -1.094, 6.935], [-6.164, -5.445, 6.94], [-6.156, 3.274, 6.944], [-3.07, -1.081, 6.957], [-4.608, -3.308, 8.396], [-1.534, -3.31, 8.415], [-3.068, -4.368, 8.436], [-4.627, 1.08, 8.457], [-7.715, -3.244, 8.488], [-6.185, -4.341, 8.484], [-9.234, -4.364, 8.508], [-6.134, -0.042, 8.516], [-3.092, 0.011, 8.519], [-4.612, -7.62, 8.541], [-4.548, -2.292, 9.933], [-4.679, 2.205, 9.956], [-1.654, -2.303, 9.981], [-7.709, -2.042, 9.99], [-4.57, -6.342, 9.999], [-6.196, -5.409, 9.997], [-6.304, 3.172, 10.014], [-3.042, -5.267, 10.038], [-6.052, -1.175, 10.037], [-3.097, -1.025, 10.11], [-1.321, 0.098, 11.197], [-8.2, -3.377, 11.58], [-4.823, -0.555, 11.73], [-3.011, -3.77, 11.799], [-6.122, 2.029, 12.037], [-6.397, -5.116, 12.041], [-7.016, -0.087, 12.805], [-4.119, -5.604, 12.852], [-3.86, 1.414, 12.856], [-3.892, -2.125, 13.585], [-0.858, -0.67, 13.611], [-6.81, -3.714, 13.977], [-1.552, -2.886, 14.629], [-4.754, 2.913, 14.679], [-6.107, -1.454, 14.738], [-3.143, -0.01, 14.751], [-4.606, -4.306, 14.802], [-3.206, -7.232, 14.747], [-5.431, 0.727, 15.578], [-2.317, -5.091, 15.58], [-5.425, -6.531, 15.63], [-2.336, -1.468, 16.542], [-5.404, -2.865, 16.623], [-8.539, -4.333, 16.561], [-7.74, -2.177, 17.494], [-1.583, 0.722, 17.494], [-4.637, -0.688, 17.466], [-3.106, -3.632, 17.485], [-6.168, -5.055, 17.512], [-6.2, 2.192, 17.429], [-6.974, 0.031, 18.351], [-3.869, -5.814, 18.398], [-3.901, 1.5, 18.381], [-3.897, -2.137, 19.325], [-6.982, -3.62, 19.363], [-0.788, -0.736, 19.367]]}, "structure_relaxed_in_r2scan": {"lattice_angstrom": [[-6.157, 4.354, 0.0], [-3.079, -8.707, 0.0], [2.925, -0.703, 33.277]], "species": ["Ti", "Ti", "Ti", "Ti", "Ti", "Ti", "S", "S", "S", "S", "S", "S", "Ti", "Ti", "Ti", "Ti", "C", "C", "C", "C", "Si", "C", "Si", "Si", "Si", "Si", "C", "C", "Si", "Si", "Si", "C", "Si", "C", "Si", "C", "Si", "C", "Si", "C", "Si", "C", "Si", "C", "Si", "C", "Si", "C", "Si", "C", "Si", "C", "Si", "C", "Si", "C", "Si", "C", "Si", "C", "Si", "C", "Si", "C", "Si", "C", "Si", "C", "Si", "C", "Si", "C", "Si", "C", "Si", "C", "Si", "C", "Si", "C", "Si", "C", "Si", "C", "Si", "C", "Si", "C", "Si", "C", "Si", "C", "Si", "C", "Si", "C", "Si", "C", "Si", "C", "Si", "C", "Si", "C", "Si", "C", "Si", "C", "Si", "C", "Si", "C", "Si", "C", "Si", "C", "Si", "Si", "C", "Si", "Si", "Si", "C", "C", "C", "C", "C", "C", "Si", "C", "C", "Si", "Si", "Si", "Si", "C", "Si", "Si", "Si", "Si", "Si", "C", "C", "C", "C", "C", "Ti", "S", "Ti", "Ti", "Ti", "Ti", "S", "S", "S", "S", "S", "S", "Ti", "Ti", "Ti", "Ti", "Ti", "Ti", "S", "S", "S", "S", "S", "S", "Ti", "Ti", "Ti", "Ti", "Ti", "Ti", "S", "S", "S", "S", "S", "S"], "cartesian_positions_angstrom": [[-2.905, -5.026, -13.125], [-5.922, 0.773, -13.162], [-5.949, -6.532, -13.063], [-4.59, -2.192, -12.989], [-7.454, -3.606, -12.881], [-1.186, -0.69, -12.869], [-2.149, -2.922, -12.012], [-5.221, -4.335, -11.983], [-5.18, 2.92, -11.953], [-8.318, -2.066, -11.216], [-5.237, -0.648, -11.202], [-2.033, 0.711, -11.033], [-3.074, -1.354, -10.416], [-6.165, -2.742, -10.331], [-8.946, -4.18, -10.236], [-7.746, -0.106, -9.912], [-6.126, -5.406, -8.543], [-2.993, -5.351, -8.531], [-6.144, 3.292, -8.473], [-6.319, -1.207, -8.509], [-1.505, -2.176, -8.445], [-3.07, -1.084, -8.414], [-4.624, -2.124, -8.415], [-4.535, -6.377, -8.498], [-7.833, -2.341, -8.372], [-4.579, 2.418, -8.255], [-4.638, 1.064, -6.993], [-4.603, -7.576, -6.977], [-6.195, -0.053, -6.993], [-3.059, 0.03, -6.966], [-3.06, -4.335, -6.954], [-1.525, -3.27, -6.894], [-6.144, -4.358, -6.955], [-4.615, -3.27, -6.925], [-3.097, -8.707, -6.915], [-7.71, -3.324, -6.824], [-4.61, -2.17, -5.388], [-6.158, -5.45, -5.397], [-4.627, 2.177, -5.384], [-6.15, -1.089, -5.402], [-1.543, -2.172, -5.374], [-3.078, -5.434, -5.399], [-4.615, -6.523, -5.394], [-3.074, -1.066, -5.402], [-7.694, -2.173, -5.364], [-6.168, 3.258, -5.381], [-3.079, 0.0, -3.848], [-4.618, -3.265, -3.848], [-6.157, -4.354, -3.848], [-4.618, 1.088, -3.848], [0.0, 0.0, -3.848], [-1.539, -3.265, -3.848], [-3.079, -4.354, -3.848], [-1.539, 1.088, -3.848], [-6.157, 0.0, -3.848], [-7.696, -3.265, -3.848], [-4.618, -6.531, -2.309], [-3.079, -1.088, -2.309], [-4.618, -2.177, -2.309], [-6.157, -5.442, -2.309], [-7.696, -2.177, -2.309], [-6.157, 3.265, -2.309], [-1.539, -2.177, -2.309], [-3.079, -5.442, -2.309], [-4.618, 2.177, -2.309], [-6.157, -1.088, -2.309], [-3.079, -4.354, -0.77], [-1.539, 1.088, -0.77], [-3.079, 0.0, -0.77], [-4.618, -3.265, -0.77], [-6.157, 0.0, -0.77], [-7.696, -3.265, -0.77], [0.0, 0.0, -0.77], [-1.539, -3.265, -0.77], [-6.157, -4.354, -0.77], [-4.618, 1.088, -0.77], [-1.539, -2.177, 0.77], [-3.079, -5.442, 0.77], [-4.618, -6.531, 0.77], [-3.079, -1.088, 0.77], [-4.618, 2.177, 0.77], [-6.157, -1.088, 0.77], [-7.696, -2.177, 0.77], [-6.157, 3.265, 0.77], [-4.618, -2.177, 0.77], [-6.157, -5.442, 0.77], [0.0, 0.0, 2.309], [-1.539, -3.265, 2.309], [-3.079, -4.354, 2.309], [-1.539, 1.088, 2.309], [-6.157, -4.354, 2.309], [-4.618, 1.088, 2.309], [-6.157, 0.0, 2.309], [-7.696, -3.265, 2.309], [-3.079, 0.0, 2.309], [-4.618, -3.265, 2.309], [-7.696, -2.177, 3.848], [-6.157, 3.265, 3.848], [-1.539, -2.177, 3.848], [-3.079, -5.442, 3.848], [-4.618, -2.177, 3.848], [-6.157, -5.442, 3.848], [-4.618, 2.177, 3.848], [-6.157, -1.088, 3.848], [-4.618, -6.531, 3.848], [-3.079, -1.088, 3.848], [-6.162, -0.002, 5.394], [-7.693, -3.273, 5.384], [0.0, 0.001, 5.395], [-1.539, -3.263, 5.385], [-3.08, -0.002, 5.397], [-4.615, -3.262, 5.382], [-6.152, -4.355, 5.39], [-4.621, 1.087, 5.383], [-3.078, -4.354, 5.385], [-1.543, 1.083, 5.389], [-4.622, -2.17, 6.919], [-4.618, 2.183, 6.913], [-3.078, -5.457, 6.909], [-7.703, -2.191, 6.924], [-1.534, -2.177, 6.929], [-4.614, -6.53, 6.926], [-6.167, -1.095, 6.932], [-6.156, -5.44, 6.935], [-6.157, 3.269, 6.945], [-3.076, -1.083, 6.955], [-4.608, -3.291, 8.41], [-1.546, -3.298, 8.428], [-3.075, -4.36, 8.436], [-4.633, 1.078, 8.43], [-7.707, -3.254, 8.493], [-6.17, -4.345, 8.487], [-9.236, -4.371, 8.511], [-6.144, -0.039, 8.509], [-3.086, 0.026, 8.504], [-4.604, -7.617, 8.487], [-4.507, -2.344, 10.015], [-4.666, 2.173, 9.942], [-1.697, -2.307, 10.026], [-7.709, -2.068, 9.994], [-4.552, -6.403, 10.0], [-6.184, -5.449, 9.992], [-6.299, 3.147, 10.046], [-3.041, -5.292, 10.03], [-6.058, -1.177, 10.041], [-3.101, -0.947, 10.123], [-1.358, 0.074, 11.235], [-8.24, -3.414, 11.579], [-4.866, -0.387, 11.595], [-3.068, -3.89, 11.78], [-6.049, 2.086, 12.017], [-6.357, -5.04, 12.016], [-6.987, -0.002, 12.842], [-4.112, -5.659, 12.917], [-3.851, 1.503, 12.905], [-3.828, -2.131, 13.621], [-0.849, -0.649, 13.669], [-6.815, -3.649, 13.977], [-1.53, -2.865, 14.687], [-4.69, 2.96, 14.752], [-6.044, -1.388, 14.72], [-3.131, 0.028, 14.752], [-4.629, -4.288, 14.838], [-3.16, -7.206, 14.775], [-5.4, 0.752, 15.62], [-2.296, -5.057, 15.627], [-5.402, -6.508, 15.672], [-2.307, -1.41, 16.562], [-5.366, -2.825, 16.638], [-8.508, -4.28, 16.599], [-7.736, -2.135, 17.569], [-1.547, 0.77, 17.564], [-4.619, -0.643, 17.524], [-3.073, -3.576, 17.481], [-6.141, -5.009, 17.506], [-6.17, 2.231, 17.388], [-6.948, 0.082, 18.386], [-3.852, -5.745, 18.449], [-3.863, 1.555, 18.416], [-3.86, -2.105, 19.35], [-6.915, -3.571, 19.39], [-0.724, -0.706, 19.367]]}}], "notes_on_the_results": {"notes": ["the search could add or remove atoms at the chemical potentials given, as if from a reservoir, and the interface energy includes what that gained; had the two crystals been their only source, with pure elements left over, the same cells would give 3.12 J/m², or less if those elements reacted in turn"]}, "run_times": ["structure search with the learned potential PET-MAD (182 atoms): 1,060 s on 16 vCPUs (AMD EPYC).", "r²SCAN relaxation in our DFT code (182 atoms): 293 s on 16 vCPUs (Intel Xeon).", "r²SCAN single point in our DFT code (182 atoms): 752 s on 16 vCPUs (Intel Xeon)."]}